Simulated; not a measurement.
{"formula": "Mn6(PO4)4·H2O", "space_group": "Cc", "property": "effective masses", "method": {"name": "r²SCAN+U without spin–orbit coupling or phonons, as the bare bands' conductivity masses, averaged over each edge's carriers at 300 K", "program": "The DFT code and BoltzTraP2 26.3.1"}, "notes": ["A carrier's mass is the harmonic mean over directions.", "The distance to the next band is the least at one k-point, among the states within 0.1 eV of the edge.", "The moments are held in their order, which a real crystal may have lost at 300 K. Another order, even of nearly the same energy, can halve or double a heavy mass.", "Values are capped at 50 mₑ. A heavier mass is only rough, and the interpolation's noise can make it far too light.", "These masses can depend strongly on the U, and with the same U two codes differed by a quarter in one of our tests. Real carriers in such a crystal may hop as small polarons, which are left out.", "Coordinates of k are in the reciprocal axes of the conventional cell.", "The remaining notes are on the crystal's structure and ground state.", "In our tests on oxides of divalent Mn or Ni, the gap in r²SCAN with a U was mostly too narrow, by up to 1.8 eV.", "r²SCAN+U can choose the wrong magnetic order, or give one to a crystal that really has none."], "caution": "Some of these results are doubtful; see the notes after them.", "structure": {"cell": {"a": 9.342, "b": 17.477, "c": 8.159, "beta": 92.68}, "sites": [["Mn", "4a", 0, 0.084, 0], ["Mn", "4a", 0.03, 0.4147, 0.0354], ["Mn", "4a", 0.2089, 0.1194, 0.3592], ["Mn", "4a", 0.2547, 0.2976, 0.586], ["Mn", "4a", 0.2947, 0.1877, 0.9322], ["Mn", "4a", 0.357, 0.6276, 0.6222], ["H", "4a", 0.527, 0.0771, 0.8873], ["H", "4a", 0.5107, 0.0748, 0.0751], ["P", "4a", 0.0793, 0.2546, 0.2341], ["P", "4a", 0.1769, 0.0506, 0.6697], ["P", "4a", 0.2515, 0.4687, 0.7699], ["P", "4a", 0.4725, 0.2396, 0.2882], ["O", "4a", 0.0589, 0.0835, 0.5496], ["O", "4a", 0.1011, 0.4971, 0.7115], ["O", "4a", 0.1255, 0.1855, 0.1292], ["O", "4a", 0.1369, 0.2587, 0.7881], ["O", "4a", 0.1386, 0.3307, 0.1725], ["O", "4a", 0.1425, 0.2356, 0.4071], ["O", "4a", 0.149, 0.0355, 0.1883], ["O", "4a", 0.1774, 0.0893, 0.8389], ["O", "4a", 0.2333, 0.4256, 0.9327], ["O", "4a", 0.3127, 0.412, 0.6441], ["O", "4a", 0.3175, 0.0657, 0.584], ["O", "4a", 0.3563, 0.464, 0.297], ["O", "4a", 0.407, 0.2531, 0.1134], ["O", "4a", 0.4149, 0.2392, 0.7354], ["O", "4a", 0.4157, 0.3072, 0.3901], ["O", "4a", 0.4249, 0.161, 0.3524], ["O", "4a", 0.4899, 0.1064, 0.9774]], "relaxed_in": "r²SCAN+U (U = 1.7 eV on Mn)", "starting_structure": "a measured one from the Crystallography Open Database"}, "values": {"electron_mass_mₑ": 0.5, "electron_masses_by_direction_mₑ": {"at 10° from [101]": 0.49, "along b": 0.5, "at 18° from [10−1]": 0.51}, "electron_density_of_states_mass_mₑ": 0.49, "effective_density_of_conduction_states_at_300_K_per_cm3": 8.7e+18, "conduction_bottom_at": "Γ", "distance_to_the_next_conduction_band_of_its_spin_eV": 1.08, "hole_mass_mₑ": 11, "hole_masses_by_direction_mₑ": {"along b": 5.6, "at 5° from the normal to the bc plane": 15, "at 5° from c": "over 50"}, "hole_density_of_states_mass_mₑ": 11, "effective_density_of_valence_states_at_300_K_per_cm3": 9.4e+20, "valence_top_at": "zone-boundary point k = (0, 1, 0.5)", "distance_to_the_next_valence_band_of_its_spin_eV": 0.01}, "ground_state": {"method": "r²SCAN+U", "program": "dft", "energy_above_hull_meV_per_atom": 0, "magnetic_order": "antiferromagnetic"}, "notes_on_the_results": {"notes": ["Holes, whose edge lies at the zone-boundary point k = (0, 1, 0.5): 5.56 mₑ along b, 15.4 at 5° from the normal to the bc plane and 51 at 5° from c, with a harmonic mean of 11.3. Their density-of-states mass, with all bands and valleys, is 11.2 mₑ. At the edge's own wavevector, the next band of its spin lies 0.17 eV lower. Among the states within 0.1 eV of the edge, that vertical distance falls to about 0.01 eV."], "on_the_method": {"known_error": "We have no test on magnets or on bands as narrow as its holes', whose masses depend strongly on the functional and the U, and whose real carriers often hop as small polarons."}}, "run_times": {"this_property": ["r²SCAN+U single point with band energies, 9 runs (58 atoms, 64 k-points, spin-polarised): from 3.5 min (bands at 46 k-points) to 8.6 min (bands at 160 k-points) on 16 vCPUs (AMD EPYC), summing to 59 min.", "BoltzTraP2, band interpolation and Boltzmann transport (58 atoms, 12 bands, 569 irreducible k-points): 7 s on 4 vCPUs (Intel Xeon).", "Together these used 16 vCPU-hours."]}}